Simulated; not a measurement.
{"formula": "Ag2CuInSe4", "space_group": "I-42m", "property": "band gap", "method": {"name": "HSE06, without phonons or spin–orbit coupling", "program": "dft", "known_error": "In our tests HSE06 closed several narrow gaps, of up to 0.3 eV, and an optical one of 0.75 eV. A zero can also be false where the real crystal has a lower symmetry."}, "notes": ["The calculation keeps the crystal's symmetry, so it could miss a gap that needs orbitals or charges to order, or atoms to pair."], "values": {"band_gap_eV": 0.0, "band_gap_with_spin_orbit_eV": null}, "structure": {"cell": {"a": 7.215, "c": 7.04}, "sites": [["Ag", "4d", 0, 0.5, 0.25], ["Cu", "2a", 0, 0, 0], ["In", "2b", 0, 0, 0.5], ["Se", "8i", 0.1761, 0.1761, 0.2287]], "relaxed_in": "r²SCAN", "starting_structure": "a calculated one from the Alexandria database"}, "ground_state": {"method": "r²SCAN", "program": "dft", "energy_above_hull_meV_per_atom": 96, "band_gap_eV": 0.0, "magnetic_order": "none"}, "notes_on_the_results": {"notes": ["HSE06 with spin–orbit coupling wasn't run, since so plain a metal would have no gap with it either."]}, "run_times": {"this_property": ["HSE06 single point with band energies (8 atoms, 5×5×5 k-mesh, bands at 12 k-points): 96 s on 16 vCPUs (Intel Xeon).", "HSE06 single point (8 atoms, 5×5×5 k-mesh): 25 s on 16 vCPUs (Intel Xeon).", "Together these used 32 vCPU-minutes."]}}